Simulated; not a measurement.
{"formula": "Tl5ICl4", "space_group": "C2/m", "property": "refractive index and optical absorption", "method": {"name": "r²SCAN+rVV10 by independent particles, moved to HSE06's gap, without excitons, local fields, phonons or spin–orbit coupling", "program": "dft", "known_error": "In our tests on 54 crystals with direct gaps over 1.2 eV, it missed the refractive index measured below the gap by 3% on average, while Abbe numbers were about a quarter too high, and absorption near the edge was often only half the measured."}, "notes": ["The onsets share the error of HSE06's gap. In our tests on ten halides of Tl or Pb, HSE06 without spin–orbit coupling missed the measured gap by 0.3 eV on average, either way.", "In our tests on five halides of Tl or Pb, HSE06's gap with the coupling was 0.4 to 1.0 eV narrower than the measured one.", "Coordinates of k are in the reciprocal axes of the conventional cell.", "The remaining notes are on the crystal's structure and ground state.", "Without spin–orbit coupling, the gap in r²SCAN+rVV10 of a halide of Tl or Pb is typically about 10% too narrow.", "With spin–orbit coupling a gap in r²SCAN+rVV10 is usually too narrow, so it needn't be nearer the real one than the gap without."], "caution": "Some of these results are doubtful; see the notes after them.", "values": {"refractive_index_at_long_wavelengths": 2.19, "electronic_permittivity": 4.81, "refractive_index_at_589_nm": 2.32, "birefringence_at_long_wavelengths": 0.006, "birefringence_at_589_nm": 0.007, "abbe_number": 12, "onset_of_direct_absorption_at_1_per_μm_eV": 2.94, "onset_above_band_gap_eV": 0.06, "onset_of_direct_absorption_at_10_per_μm_eV": 3.77, "direct_absorption_at_589_nm_per_μm": 0, "efficiency_of_an_ideal_solar_cell_0.5_μm_thick_by_direct_absorption_percent": 5.1}, "structure": {"cell": {"a": 14.816, "b": 4.636, "c": 11.1, "beta": 118.72}, "sites": [["Tl", "2a", 0, 0, 0], ["Tl", "4i", 0.2045, 0, 0.8266], ["Tl", "4i", 0.378, 0, 0.6041], ["I", "2c", 0, 0, 0.5], ["Cl", "4i", 0.2087, 0, 0.2797], ["Cl", "4i", 0.4206, 0, 0.1216]], "relaxed_in": "r²SCAN+rVV10", "starting_structure": "a calculated one from the Alexandria database"}, "ground_state": {"method": "r²SCAN+rVV10", "program": "dft", "energy_above_hull_meV_per_atom": 37, "magnetic_order": "none"}, "notes_on_the_results": {"notes": ["Every transition is moved up by 0.44 eV, which makes the least direct gap 2.90 eV, as in HSE06. That is also its band gap, to within 0.02 eV.", "The transition across r²SCAN+rVV10's least direct gap, at the zone-boundary point k = (0, 0, 0.5), is allowed: its Kane energy 2|p|²/m is 1.59 eV, as a mean over polarisations.", "The polarisations' onsets lie close together: their spread, from where one reaches 1 per μm to where all do, is 0.03 eV.", "Up to 10 eV, the mean ε₂, smoothed by 0.1 eV, has a peak of 7.9 at 5.5 eV.", "Sunlight (AM1.5G) offers 2.5 mA/cm² above the band gap of 2.88 eV, of which a film 500 nm thick on a mirror, with no reflection at its front, absorbs 2.2. With only the radiative loss of a perfect absorber with that gap, a film's efficiency would be 5.1%.", "Spin–orbit coupling, which is left out, narrows the least direct gap by 0.26 eV, and may move the onsets by as much. The Abbe number would be lower, with the edge so near to blue light."]}, "run_times": {"this_property": ["HSE06 single point with band energies (10 atoms, 30 k-points, bands at 4 k-points): 16 s on 16 vCPUs (AMD EPYC).", "r²SCAN+rVV10 single point with independent-particle optics (10 atoms, 54 k-points, 113 bands, k·p interpolation between the k-points): 2.0 min on 4 vCPUs (Intel Xeon).", "r²SCAN+rVV10 single point with independent-particle optics (10 atoms, 54 k-points, 1 k-point for the optics, 21 empty bands): 64 s on 4 vCPUs (Intel Xeon).", "Together these used 16 vCPU-minutes."]}}